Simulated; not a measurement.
{"formula": "Rh2WO6", "space_group": "P4_2/mnm", "property": "Seebeck coefficient against doping and temperature", "of": {"carriers": "holes"}, "method": {"name": "Boltzmann equation at a constant relaxation time, on HSE06's bands with spin–orbit coupling, as our own script fitted them to its levels and r²SCAN's", "program": "The DFT code and BoltzTraP2 26.3.1", "known_error": "In our tests on five undoped semimetals at 300 K, it had the wrong sign in two, and missed the measured coefficients by 8 to 79 μV/K, while it gave another, Fe₂VAl, a false gap of about 1 eV. In later tests with the DFT code on ScAs and WSi₂, whose bands overlap by over 1 eV, it had the right signs, and missed their small coefficients by up to 7 μV/K. In our tests on 16 doped crystals with gaps under 1 eV in r²SCAN, it missed 66 measured coefficients by 20 μV/K in the median, and nine in ten by under 70. Our checks add no k-points between the lines that a note describes, so a value can occasionally be off by several times what they show, above all where many bands cross near an edge, as in a supercell."}, "notes": ["Each mass is that of one parabolic band with as many holes and the same conductivity or Seebeck coefficient. Those are of the holes alone, and count the undoped crystal's own among them.", "The values without an axis are for grains of all orientations side by side.", "While one sign of carrier conducts, the coefficient depends on how the relaxation time changes with energy, and not on its length. The second set of values has scattering in proportion to the density of states, which in doped crystals missed measurements by more, nearly always falling short, and sometimes had the wrong sign.", "Doping only moves the Fermi level in the static crystal's bands, which is crude at 10²¹ per cm³. Phonon drag and polarons are left out, and whether the crystal can be so doped or so heated isn't calculated."], "caution": "Some of these results are doubtful; see the notes after them.", "structure": {"cell": {"a": 4.619, "c": 9.093}, "sites": [["Rh", "4e", 0, 0, 0.3318], ["W", "2a", 0, 0, 0], ["O", "4f", 0.2999, 0.2999, 0], ["O", "8j", 0.3041, 0.3041, 0.344]], "relaxed_in": "r²SCAN", "starting_structure": "a calculated one from the Materials Cloud three-dimensional crystals database, as copied in the data set Massive Atomic Diversity"}, "values": {"net_doping_per_cm3": [1e+18, 1e+19, 1e+20, 1e+21], "seebeck_coefficient_microvolt_per_K": {"300 K": [710, 512, 317, 140], "600 K": [789, 591, 393, 198], "900 K": [621, 622, 426, 229]}, "seebeck_coefficient_with_scattering_by_density_of_states_microvolt_per_K": {"300 K": [651, 453, 257, 90], "600 K": [743, 545, 348, 161], "900 K": [-364, 556, 399, 207]}, "seebeck_coefficient_by_axis_microvolt_per_K": {"a": {"300 K": [707, 509, 313, 140], "600 K": [792, 593, 396, 203], "900 K": [592, 629, 433, 237]}, "c": {"300 K": [715, 517, 321, 141], "600 K": [786, 587, 389, 193], "900 K": [663, 614, 417, 218]}}, "conductivity_over_relaxation_time_1e18_per_ohm_m_s": {"300 K": [0.012, 0.12, 1.2, 11], "600 K": [0.0097, 0.097, 0.96, 9.0], "900 K": [0.0091, 0.078, 0.78, 7.3]}, "conductivity_over_relaxation_time_by_axis_1e18_per_ohm_m_s": {"a": {"300 K": [0.011, 0.11, 1.0, 9.4], "600 K": [0.0083, 0.083, 0.82, 7.7], "900 K": [0.0081, 0.068, 0.68, 6.4]}, "c": {"300 K": [0.016, 0.16, 1.6, 15], "600 K": [0.013, 0.13, 1.2, 12], "900 K": [0.011, 0.098, 0.98, 9.1]}}, "undoped_seebeck_coefficient_microvolt_per_K": {"600 K": -568, "900 K": -426}, "undoped_seebeck_coefficient_with_scattering_by_density_of_states_microvolt_per_K": {"600 K": -995, "900 K": -662}, "undoped_seebeck_coefficient_by_axis_microvolt_per_K": {"a": {"600 K": -640, "900 K": -477}, "c": {"600 K": -425, "900 K": -321}}, "undoped_conductivity_over_relaxation_time_1e18_per_ohm_m_s": {"600 K": 8.5e-05, "900 K": 0.0073}, "undoped_conductivity_over_relaxation_time_by_axis_1e18_per_ohm_m_s": {"a": {"600 K": 8.4e-05, "900 K": 0.0074}, "c": {"600 K": 8.6e-05, "900 K": 0.0072}}, "undoped_carriers_of_each_sign_per_cm3": {"600 K": 1900000000000000.0, "900 K": 1.8e+17}, "fermi_level_below_the_valence_band_top_eV": {"300 K": [-0.15, -0.09, -0.03, 0.05], "600 K": [-0.36, -0.24, -0.12, 0.01], "900 K": [-0.59, -0.41, -0.23, -0.04]}, "conductivity_mass_in_electron_masses": {"300 K": [2.3, 2.3, 2.3, 2.5], "600 K": [2.9, 2.9, 2.9, 3.1], "900 K": [3.6, 3.6, 3.6, 3.8]}, "seebeck_mass_in_electron_masses": {"300 K": [5.4, 5.4, 5.4, 5.6], "600 K": [4.9, 4.9, 4.9, 4.7], "900 K": [4.3, 4.3, 4.3, 4.1]}, "highest_power_factor_over_relaxation_time_1e10_W_per_m_K2_s": {"300 K": 22, "600 K": 35, "900 K": 38}, "doping_at_that_power_factor_per_cm3": {"300 K": 9e+20, "600 K": 1e+21, "900 K": 1e+21}, "seebeck_coefficient_at_that_power_factor_microvolt_per_K": {"300 K": 148, "600 K": 198, "900 K": 229}, "gap_of_these_bands_eV": 1.21}, "ground_state": {"method": "r²SCAN", "program": "dft", "energy_above_hull_meV_per_atom": 0, "magnetic_order": "none"}, "notes_on_the_results": {"notes": ["The bands are r²SCAN's, corrected by a fit to HSE06's own levels at 36 k-points. Near the edges the fit misses a point that is left out of it by about 4 meV, on average.", "The bands have a gap of 1.21 eV, against a gap of 0.03 eV in r²SCAN with spin–orbit coupling.", "Within 0.3 eV of their top, the valence bands have maxima at a point near k = (0.25, 0.25, 0) (4 valleys), at Γ (one valley, 0.09 eV lower), at A (one valley, 0.13 eV lower) and at a point near k = (0.11, 0.07, 0) (one valley, 0.26 eV lower). Here k is in the reciprocal axes of the conventional cell. Valleys with a barrier of under 15 meV between them count as one. Where two bands cross, the interpolation can make the crossing look like a valley.", "The sums count the calculated bands' states within 1.2 eV of the band edges, with BoltzTraP2's limit on the Fermi function's argument (fd._FD_XMAX) set to 60. For the second set, our script finds the mean squared velocity at each energy in bins of 0.005 meV, on up to eight randomly shifted k-meshes.", "BoltzTraP2 interpolated the bands from 328 k-points that symmetry leaves distinct, and misses further points near the edges by about 1 meV. The crystal's lattice planes lie up to 9.1 Å apart, so each k-point near a band edge was put on a line of 12 across the zone, at right angles to those planes. As a check, the sums were repeated with lines of half as many, and with a Fourier series that is smoother from one line to the next, each time with other random shifts. That changes the given tables of Seebeck coefficients and conductivities by 2% or less, with a coefficient's size taken as at least 86 μV/K and at most 500.", "If the real crystal has a gap, even HSE06 may leave it too narrow or closed, since the structure was relaxed without one, which can move the bonds that set it.", "The undoped crystal's own electrons and holes change the coefficient by 10 μV/K or more up to 10¹⁸ per cm³ at 900 K, and the second set's often at heavier doping and lower temperature too. Those values hang on the gap, and on giving electrons and holes the same relaxation time.", "The undoped values hang on the gap, and the coefficient above all on the assumption that electrons and holes have the same relaxation time. At 600 K they hold only for a perfect crystal, since a real one's defects can outnumber so few carriers. At 300 K so few carriers cross the gap that they aren't given.", "The highest power factor is sought among the dopings of 10¹⁷ to 10²¹ per cm³ that give the coefficient the carriers' own sign, and leave the Fermi level within 0.5 eV of the gap. At 600 and 900 K it is still rising at one of those limits.", "The remaining notes are on the crystal's structure and ground state.", "The ground state's bands, in r²SCAN, touch or overlap only slightly, and that functional can close a real gap."]}, "run_times": {"this_property": ["r²SCAN+SOC single point with band energies, 8 runs (18 atoms, 294 k-points): from 19 s (bands at 6 k-points) to 70 s (bands at 66 k-points) on 16 vCPUs, summing to 6.1 min.", "Gaussian-process model of a hybrid's correction to the bands, 3 runs: 1 to 2 s each on 4 vCPUs (Intel Xeon), summing to 5 s.", "HSE06+SOC single point with band energies, 2 runs (18 atoms, 18 k-points, light settings): 2.0 min (bands at 12 k-points) and 2.6 min (bands at 18 k-points) on 16 vCPUs (AMD EPYC).", "BoltzTraP2, band interpolation and Boltzmann transport, 3 runs (18 atoms, 10 bands): from 11 s to 24 s (both of those: 328 irreducible k-points) on 4 vCPUs (AMD EPYC), summing to 48 s.", "BoltzTraP2, band interpolation and search for valleys (18 atoms, 10 bands, 138 irreducible k-points): 3 s on 4 vCPUs (AMD EPYC).", "Together these used 2.9 vCPU-hours."]}}